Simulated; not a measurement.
{"formula": "FeOF", "space_group": "Pmmn", "property": "refractive index and optical absorption", "method": {"name": "r²SCAN+U+rVV10 by independent particles, moved to HSE06's gap, without excitons, local fields, phonons or spin–orbit coupling", "program": "dft", "known_error": "We have no test on magnets, and in our tests on 54 other crystals with direct gaps over 1.2 eV, it missed the refractive index measured below the gap by 3% on average."}, "notes": ["In a magnet one shift for all transitions is crude, and those within an ion's own shell, which colour many such crystals, are missing. Its magnetic order, with its orbitals, has less symmetry than the given structure, and so adds to any difference between polarisations. Domains, or warmth, would average that part out. Local fields would lower the index and the absorption most for light polarised perpendicular to its layers. In our tests on four layered semiconductors, that index less the one within the layers was 0.2 to 0.6 too high, so a large birefringence may be half the real one, and a small one many times too small or of the wrong sign.", "The onsets share the error of HSE06's gap. In our tests on 44 magnetic insulators of 3d metals, HSE06 missed the measured gap, mostly an edge of absorption, by 0.7 eV on average, and was usually too wide.", "The remaining notes are on the crystal's structure and ground state.", "In our tests on oxides, the gap in r²SCAN with a U missed measured ones by 0.5 eV on average, and was about as often too wide as too narrow.", "r²SCAN+U+rVV10 can choose the wrong magnetic order, or give one to a crystal that really has none."], "caution": "Some of these results are doubtful; see the notes after them.", "values": {"refractive_index_at_long_wavelengths": 2.0, "electronic_permittivity": 3.98, "refractive_index_at_589_nm": 2.08, "refractive_index_at_589_nm_by_polarisation": {"along a": 2.01, "along b": 2.33, "along c": 1.88}, "birefringence_at_long_wavelengths": 0.358, "birefringence_at_589_nm": 0.446, "abbe_number": 15, "onset_of_direct_absorption_at_1_per_μm_eV": 3.69, "onset_above_band_gap_eV": 0.24, "onset_of_direct_absorption_at_10_per_μm_eV": 3.89, "direct_absorption_at_589_nm_per_μm": 0, "efficiency_of_an_ideal_solar_cell_0.5_μm_thick_by_direct_absorption_percent": 0.7}, "structure": {"origin_choice": 2, "cell": {"a": 3.094, "b": 3.799, "c": 5.606}, "sites": [["Fe", "2a", 0.25, 0.25, 0.1686], ["O", "2b", 0.25, 0.75, 0.0823], ["F", "2b", 0.25, 0.75, 0.614]], "relaxed_in": "r²SCAN+U+rVV10 (U = 2.5 eV on Fe)", "starting_structure": "a calculated one from the Materials Project"}, "ground_state": {"method": "r²SCAN+U+rVV10", "program": "dft", "energy_above_hull_meV_per_atom": 63, "magnetic_order": "antiferromagnetic"}, "notes_on_the_results": {"notes": ["Every transition is moved up by 1.02 eV, which makes the least direct gap 3.51 eV, as in HSE06. The band gap in HSE06 is 3.46 eV, and without phonons nothing is absorbed between the two.", "The transition across r²SCAN+U+rVV10's least direct gap is weak: its Kane energy 2|p|²/m is 0.03 eV, as a mean over polarisations (0.00 along a, 0.04 along b and 0.03 along c). No transition at that point up to 3.0 eV higher has a mean Kane energy of 1 eV.", "Some polarisation reaches 1 per μm at 3.63 eV, and at 3.85 eV all of them do, a spread of 0.23 eV. By axis, it is first reached at 3.73 eV along a, 3.65 eV along b and 3.75 eV along c.", "Up to 11 eV, the mean ε₂, smoothed by 0.1 eV, has 5 peaks, of which the lowest in energy and the most prominent are 3.8 at 4.1 eV, 3.5 at 4.9 eV, 4.6 at 5.5 eV and 5.9 at 6.4 eV.", "The order of its spins splits polarisations that the given structure makes alike, so the spread of the onsets is unsure, and the birefringence may owe something to that order.", "The remaining notes are on the crystal's structure and ground state.", "The crystal's relaxation moved far from the starting structure.", "Another structure of this formula, one from the Materials Project in space group P4_2/m, lies 61 meV per atom below the crystal.", "In its magnetic order, a distortion strains the crystal by up to 0.2%, which is averaged out in the structure that is given."]}, "run_times": {"this_property": ["HSE06 single point with band energies (12 atoms, 63 k-points, bands at 11 k-points, spin-polarised): 18 s on 16 vCPUs (Intel Xeon).", "r²SCAN+U+rVV10 single point with independent-particle optics (12 atoms, 288 k-points, 144-point k-mesh for the optics, 110 bands, k·p interpolation between the k-points, spin-polarised): 53 s on 16 vCPUs (Intel Xeon).", "r²SCAN+U+rVV10 single point with independent-particle optics (12 atoms, 288 k-points, 1 k-point for the optics, 37 empty bands, spin-polarised): 28 s on 16 vCPUs (Intel Xeon).", "Together these used 26 vCPU-minutes."]}}